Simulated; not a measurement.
{"formula": "Cu2InAlSe4", "space_group": "I-4", "property": "point defect", "of": {"defect": "interstitial H"}, "method": {"name": "r²SCAN supercell at one k-point, searched from several starting structures in PBEsol, corrected for its size, and set against HSE06's band edges", "program": "VASP 6.6.1, with our DFT code for the band edges and the permittivity, and pydefect 0.10.1 for the correction", "known_error": "Hydrogen's levels were 0.07 eV from measured ones on average in eight semiconductors; formation energies were 0.5 eV off for Schottky and Frenkel pairs, nearly all in halides, and a like calculation of neutral oxygen vacancies was 0.8 eV off."}, "notes": ["Charges from +1 to −1 were calculated, in a supercell of 48 atoms whose images lie 10.7 Å apart. There, at one mean-value k-point, away from Γ, VASP relaxed eleven defect structures with PBEsol, and then, with r²SCAN, the best at each charge that the defect held. A relaxation stops, often at its first step in the second functional, once it is predicted to gain under 4 meV more in the first or 8 meV in the second, and that gain is counted. One that runs out of steps may have up to 50 meV left. The size correction (after Kumagai and Oba) uses a static permittivity of 10.8 to 11.3 by axis.", "H₂ is taken as no richer than at 1000 K and 1 bar, and all else is at 0 K.", "Only its likeliest places were calculated, so a lower one may have been missed. Only the nearest neighbours are listed, so longer bonds may be left out.", "The remaining notes are on the crystal's structure and ground state.", "r²SCAN puts Cu's and Ag's filled d levels too high, so such a compound's gap is typically 0.6 to 1.1 eV too narrow, and can close."], "values": {"host_band_gap_eV": 1.47, "stable_charges": [1, -1], "transition_levels": [{"charges": "+1/-1", "above_valence_band_eV": 0.98, "below_conduction_band_eV": 0.49}], "formation_energy_with_fermi_level_at_valence_band_top_eV": {"+1": 0.98, "-1": 2.94}, "formation_energy_with_fermi_level_in_mid_gap_eV": 1.72, "growth_for_these_energies": {"favours_the_defect": "most", "chemical_potentials_from_elements_at_0_K_eV": {"H": -0.71}, "in_equilibrium_with": ["H₂ gas at 1000 K and 1 bar"]}}, "structure": {"cell": {"a": 5.697, "c": 11.364}, "sites": [["Cu", "2a", 0, 0, 0], ["Cu", "2c", 0, 0.5, 0.25], ["In", "2b", 0, 0, 0.5], ["Al", "2d", 0, 0.5, 0.75], ["Se", "8g", 0.2337, 0.2368, 0.8681]], "relaxed_in": "r²SCAN", "starting_structure": "a calculated one from the Materials Project"}, "ground_state": {"method": "r²SCAN", "program": "our DFT code", "energy_above_hull_meV_per_atom": 4, "magnetic_order": "none"}, "notes_on_the_results": {"notes": ["Aligned by the mean electrostatic potential, HSE06's valence-band top lies 0.64 eV below r²SCAN's, and its conduction-band bottom 0.13 eV above r²SCAN's, whose gap is 0.70 eV with the supercell's settings. Unless it is said below, a deep level stays put while those edges move, so its depth changes by that edge's shift.", "The level (+1/−1) takes more than one electron at once (negative U), and there the charge 0 lies 0.47 eV higher by a hydrogen-like estimate.", "At a charge of +1, it has 1 Se at 1.55 Å and 1 Cu at 1.82 Å. At a charge of −1, it has 1 Al at 1.66 Å and 1 In at 2.02 Å."]}, "run_times": {"this_property": ["Our DFT code, r²SCAN single point (8 atoms, 4×4×4 k-mesh): 9 s on 4 vCPUs (Intel Xeon Platinum 8488C).", "Our DFT code, HSE06 single point (8 atoms, 75 k-points): 30 s on 16 vCPUs (Intel Xeon).", "Our DFT code, r²SCAN single point with band energies (8 atoms, 5×5×5 k-mesh, bands at 4 k-points): 11 s on 4 vCPUs (Intel Xeon 6975P-C).", "Our DFT code, r²SCAN DFPT Γ-point phonons, permittivity and Born charges with their ground state (8 atoms, 200 k-points, further k-points of its own for the field's response): 2.2 min on 16 vCPUs (AMD EPYC).", "pydefect, finite-size charge corrections, 17 runs: 1 to 3 s each on 4 vCPUs (AMD EPYC), summing to 33 s.", "Its runs, timed or not, include those on the perfect crystal, and any on an element, but not those behind its hull of competing phases."]}}